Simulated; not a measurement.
{"formula": "Ba3V4O13", "space_group": "C2/c", "property": "relaxed structure and ground state", "method": {"name": "r²SCAN+D4", "program": "dft", "in_general": "The crystal is relaxed with density functional theory in a plane-wave PAW code, using r²SCAN+D4, with spin. That is r²SCAN, a meta-GGA functional, with the D4 correction for dispersion forces. DFT starts from a learned potential's guess (PET-MAD or PET-OMat) where that lies near the starting structure, and from the starting structure too where the guess goes far. A few collinear magnetic orders are tried wherever a moment survives, and the relaxation keeps the starting symmetry unless such an order lowers it. All this is at 0 K, for perfectly ordered crystals, without zero-point energy, spin–orbit coupling or a Hubbard U. D4 adds an attraction between pairs of atoms, whose strength goes by their elements, their numbers of neighbours and their estimated charges, and a term for triples. For many elements the pairs' strength can change abruptly with the number of neighbours, which put steps of up to 40 meV per atom in the energies of their measured crystals as we scaled the cells. Such steps turned up with Be, Na, Mg, K, Ca, Cr, Mn, Fe, Co, Ni, Rb, Sr, Tc, Ru, Pd, In, Sn, Cs, Ba, Eu, Re, Os, Tl and Pb, though seldom with some of them. Smaller ones, of up to about 7 meV per atom, also turned up with some of the other elements, most often Mo and W."}, "notes": ["The dispersion term of r²SCAN+D4 can change abruptly with an atom's number of neighbours. As we scaled measured crystals' cells, this put steps of up to 10 meV per atom in the energies of some with Ba. We didn't check this crystal or its elements' references for such a step. One could make its cell and energy wrong."], "values": {"volume_Å3_per_atom": 16.66, "density_g_per_cm3": 4.1, "formation_energy_eV_per_atom": -2.986, "band_gap_eV": 3.39, "least_direct_gap_eV": 3.44, "magnetic_order": "none"}, "structure": {"cell": {"a": 15.947, "b": 8.848, "c": 10.194, "beta": 112.05}, "sites": [["Ba", "4e", 0, 0.1011, 0.25], ["Ba", "8f", 0.2034, 0.1698, 0.6912], ["V", "8f", 0.0909, 0.1926, -0.0004], ["V", "8f", 0.1114, 0.4779, 0.3663], ["O", "4e", 0, 0.425, 0.25], ["O", "8f", 0.0199, 0.1591, 0.5465], ["O", "8f", 0.1126, 0.3931, -0.0022], ["O", "8f", 0.1304, 0.0951, 0.8932], ["O", "8f", 0.1441, 0.1368, 0.1686], ["O", "8f", 0.1622, 0.3184, 0.4363], ["O", "8f", 0.1671, 0.4495, 0.7744]], "relaxed_in": "r²SCAN+D4", "starting_structure": "a measured one from the Crystallography Open Database", "before_relaxation": {"space_group": "C2/c", "cell": {"a": 16.1, "b": 8.947, "c": 10.173, "beta": 114.39}, "sites": [["Ba", "4e", 0, 0.1186, 0.25], ["Ba", "8f", 0.2056, 0.1639, 0.6982], ["V", "8f", 0.092, 0.1864, 0.0027], ["V", "8f", 0.1147, 0.4885, 0.3688], ["O", "4e", 0, 0.437, 0.25], ["O", "8f", 0.0202, 0.1669, 0.5463], ["O", "8f", 0.1273, 0.3801, 0.0062], ["O", "8f", 0.1277, 0.0811, 0.9004], ["O", "8f", 0.1455, 0.1336, 0.1771], ["O", "8f", 0.1645, 0.3283, 0.4408], ["O", "8f", 0.1674, 0.4442, 0.7731]]}}, "measured": ["Measured at an unlisted temperature: a = 16.100 Å, b = 8.947 Å, c = 10.173 Å and β = 114.39° (Gatehouse et al., Journal of Solid State Chemistry 71, 390, 1987; COD 1529972). The relaxed volume is 0.1% smaller. In the measured cell, the relaxed fractional coordinates put every atom within 0.25 Å of its measured place."], "notes_on_the_results": {"notes": ["Relaxed Ba₃V₄O₁₃: space group C2/c, 40 atoms in the primitive cell, 16.66 Å³ per atom, 4.10 g/cm³", "Neighbours: Ba1 has 11 O at 2.68 to 3.21 Å. Ba2 has 9 O (8 at 2.74 to 2.89 and 1 at 3.46 Å) and 1 V at 3.47 Å [1 more O at 3.66 Å]. V1 and V2 have 4 O at 1.64 to 1.81 Å [VO₄ tetrahedron, angles 105 to 114°]. O1 has 2 V at 1.79 Å (150° apart) and 1 Ba at 2.87 Å. O2, O5 and O6 have 1 V at 1.65 to 1.68 Å and 3 Ba at 2.74 to 3.21 Å. O3 has 2 V at 1.75 and 1.81 Å (134° apart) and 1 Ba at 3.46 Å. O4 and O7 have 1 V at 1.64 to 1.68 Å and 2 Ba at 2.68 to 2.80 Å. The shortest V–V distance is 3.28 Å.", "DFT ends in this structure both from the starting structure and from a learned potential's guess.", "Formation energy: −2.986 eV per atom, from bcc Ba (space group Im-3m), bcc V (space group Im-3m) and O₂ molecules.", "Magnetism: no moments survive from a start with parallel spins.", "Band gap (r²SCAN+D4): 3.39 eV, indirect, from the zone-boundary point k = (0, 0, 0.5) to the zone-boundary point k = (1, 0, 0). The least direct gap is 3.44 eV, at the zone-boundary point k = (0.5, 0.5, −0.5). Here k is in the reciprocal axes of the conventional cell."]}, "run_times": {"this_calculation": ["The learned potential PET-OMat, first guess at the structure, which DFT may not use (40 atoms): 14 s on 4 vCPUs (AMD EPYC).", "r²SCAN+D4 single point, 3 runs (40 atoms): from 11 s (60 k-points) to 24 s (18 k-points, spin-polarised) on 16 vCPUs (AMD EPYC), summing to 48 s.", "r²SCAN+D4 relaxation, 2 runs (40 atoms): 13 s (12 k-points, 7 steps) and 15 s (18 k-points, 8 steps) on 16 vCPUs (AMD EPYC).", "r²SCAN+D4 single point with band energies, 2 runs (40 atoms, 18 k-points): 13 s (bands at 32 k-points) and 25 s (bands at 46 k-points) on 16 vCPUs.", "Together these used 31 vCPU-minutes."]}}